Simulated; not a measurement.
{"formula": "Zr4Ir2N", "space_group": "Fd-3m", "property": "Bader charges", "method": {"name": "r²SCAN, with Bader's analysis of the density", "program": "our DFT code", "known_error": "In our tests on over 100 crystals, our DFT code's and VASP's mean charges of an element differed by 0.01 e in the median, and by about 0.3 e at most, in perchlorates, where our DFT code's match a calculation with all the electrons."}, "notes": ["Sites are numbered by element in the order of the structure's list, and are given only where an element's atoms differ by 0.05 e or more.", "A Bader charge is not an oxidation state: in a salt it's usually smaller, and in an alloy it also counts how the atoms share the space.", "Our own script averages the atoms' charges, and gives any maximum of the density on a bond between two like atoms of a non-metal or metalloid to those atoms.", "Electrons between the atoms, as in an electride, count as an atom's unless the density has a maximum there.", "The values leave out spin–orbit coupling."], "structure": {"origin_choice": 2, "cell": {"a": 12.423}, "sites": [["Zr", "16c", 0, 0, 0], ["Zr", "48f", 0.4414, 0.125, 0.125], ["Ir", "32e", 0.2159, 0.2159, 0.2159], ["N", "16d", 0.5, 0.5, 0.5]], "relaxed_in": "r²SCAN", "starting_structure": "a calculated one from the Materials Project"}, "values": {"mean_charges_e": {"Zr": 1.63, "Ir": -2.31, "N": -1.89}, "charges_of_unlike_sites_e": {"Zr1": 1.53, "Zr2": 1.66}, "mean_basin_volumes_Å3": {"Zr": 13.6, "Ir": 26.5, "N": 12.5}}, "ground_state": {"method": "r²SCAN", "program": "our DFT code", "energy_above_hull_meV_per_atom": 0, "magnetic_order": "none"}, "run_times": {"this_property": ["Our DFT code, r²SCAN single point with Bader charges (28 atoms, 6×6×6 k-mesh): 21 s on 16 vCPUs (AMD EPYC)."]}}